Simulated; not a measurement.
{"formula": "AgCmTe2", "space_group": "P-42_1m", "property": "altermagnetism and spin splitting", "method": {"name": "r²SCAN+rVV10", "program": "dft", "known_error": "Its classing of a given order agreed with a second analysis for all 137 antiferromagnets in our tests, so it is as sure as the calculated order and structure."}, "notes": ["The values leave out spin–orbit coupling.", "The remaining notes are on the crystal's structure and ground state.", "Nearly all the compounds of Cm from which the hull is built are copies of like elements' compounds, so a missing competing phase is likelier than usual.", "Without spin–orbit coupling, a narrow gap in r²SCAN+rVV10 of a compound of Sb, Te, Hg or Tl can be too wide as well as too narrow.", "r²SCAN+rVV10 can choose the wrong magnetic order, or give one to a crystal that really has none."], "caution": "The crystal's structure or ground state is in some doubt; see the notes after the results.", "structure": {"cell": {"a": 7.184, "c": 4.706}, "sites": [["Ag", "2a", 0, 0, 0], ["Cm", "2c", 0, 0.5, 0.1997], ["Te", "4e", 0.2028, 0.7028, 0.7146]], "relaxed_in": "r²SCAN+rVV10", "starting_structure": "a calculated one, made by putting other elements into a structure from the Materials Project or the Crystallography Open Database, with its cell estimated from like compounds, by learned potentials and a fit to DFT's volumes"}, "values": {"is_altermagnet": false, "largest_spin_moment_within_a_sphere_μB": 6.8, "best_other_order_less_best_altermagnet_meV_per_magnetic_atom": -5.6}, "ground_state": {"method": "r²SCAN+rVV10", "program": "dft", "energy_above_hull_meV_per_atom": 12, "magnetic_order": "antiferromagnetic"}, "notes_on_the_results": {"notes": ["In the calculated order, spins are opposed in all of the Cm–Cm pairs at 4.71 Å and in half at 5.42 Å. The real crystal's pattern can be another.", "It isn't an altermagnet, since a translation takes one spin's atoms to the other's, which makes the two spins' bands the same at every k-point. Of the orders that were searched, the best altermagnet lies 5.6 meV per Cm higher. That compares the best order of each sort on the structure and k-points of the search's rougher runs, and so leaves out what each gains by relaxing.", "The remaining notes are on the crystal's structure and ground state.", "Another structure of this formula, one built by analogy with a form of NdAgTe₂, in space group Pnma, lies 8 meV per atom below the crystal."]}}